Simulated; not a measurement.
{"formula": "Sr2GeSe4", "space_group": "Ama2", "property": "second-order optical susceptibility", "method": {"name": "r²SCAN perturbation theory to third order, for the electrons at low frequency with the ions held, on the structure from r²SCAN+rVV10", "program": "The DFT code, with our own scripts for the figures over directions", "known_error": "In our tests on 17 crystals with gaps over 1.5 eV in r²SCAN, a main entry was typically 15% from the one measured with infrared light and at worst 3 times it, in NaNO₂, and small entries were far rougher."}, "notes": ["The response has local fields but no excitons, and keeps r²SCAN's own gap, which is about 2.1 eV on its k-mesh, though a mesh can miss the band edges.", "d is half of χ⁽²⁾, in Voigt's notation with x, y and z along a, b and c. Symmetry, and Kleinman's at low frequency, gives the entries that aren't listed, and all change sign in the inverted crystal.", "A powder's d is Kurtz and Perry's root mean square over orientations, which ignores phase matching. The largest d is a size, without its sign.", "The remaining notes are on the crystal's structure and ground state.", "The gap in r²SCAN+rVV10 is typically 20 to 30% too narrow, by our tests."], "values": {"powder_d_pm_per_V": 20.3, "largest_d_with_pump_and_harmonic_polarised_alike_pm_per_V": 31.2, "light_polarised_for_that_d": "at θ = 52° from z and φ = 90° from x", "d_pm_per_V": {"d32": -25.3, "d31": 21.3, "d33": -9.45}, "refractive_indices_for_light_polarised": {"along a": 2.349, "along b": 2.313, "along c": 2.393}, "miller_ratio_pm_per_V": 0.218}, "structure": {"cell": {"a": 10.277, "b": 10.537, "c": 7.426}, "sites": [["Sr", "4a", 0, 0, 0], ["Sr", "4b", 0.25, 0.1921, 0.4456], ["Ge", "4b", 0.25, 0.2749, 0.9635], ["Se", "4b", 0.25, 0.0763, 0.8119], ["Se", "4b", 0.25, 0.4312, 0.7342], ["Se", "8c", 0.0605, 0.2828, 0.1435]], "relaxed_in": "r²SCAN+rVV10", "starting_structure": "a measured one from the Crystallography Open Database"}, "ground_state": {"method": "r²SCAN+rVV10", "program": "dft", "energy_above_hull_meV_per_atom": 0, "magnetic_order": "none"}, "notes_on_the_results": {"notes": ["Miller's ratio is the powder's d over the cube of the mean linear susceptibility. The run bounds its own numerical error at 0.03 pm/V in an entry of d."]}, "run_times": {"this_property": ["r²SCAN DFPT Raman tensors and χ⁽²⁾ with their ground state (14 atoms, 48 k-points, further k-points of its own for the field's response): 3.6 min on 16 vCPUs (AMD EPYC)."]}}